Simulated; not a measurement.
{"property": "core-level binding energies and their shifts (XPS)", "surface": "bare RuAl(110)", "species": "pyridine (pyridine), adsorbed whole. 4 of its C are each bonded to 1 Ru of the surface; its N is bonded to 1 Al and 1 Ru of the surface; 1 of its C is bonded to 1 Al and 1 Ru of the surface; 1 of its H is bonded to 1 Ru of the surface.", "structure_from": "r²SCAN+rVV10 in our DFT code relaxed it, after a search with a learned potential. It's the lowest structure found in which the adsorbate stays whole, and its reactions, which may lead lower, weren't searched for. In that functional it lies at -2.18 eV from the clean slab and the free adsorbate.", "series": ["Core levels after adsorption of aromatic rings on bare RuAl(110), changing the ring", "Core levels after adsorption of pyridine on bare silicides and aluminides, changing the compound"], "slab": "The slab was cut from the bulk crystal, with 4 atomic layers. The lowest 2 are held at the bulk's places. Here its cell has 32 Ru, 32 Al, 5 C, N and 5 H in all, on 1.00 nm², which makes 1.00 of the added species per nm².", "definition": "A binding energy is the energy that takes one electron out of that atom's core shell, with the other electrons relaxed and the nuclei held, as in the main line of an X-ray photoelectron spectrum (XPS). It counts from the Fermi level. For a shift from a gas, the clean face's work function is added. A shift is this line less the other, so that a positive one is a higher binding energy. Its initial-state part is the change in the depth of the shell's Kohn–Sham level without a hole, and its final-state part is the rest, which is negative where the hole is better screened. Satellites, multiplets and vibrations are left out.", "method": "Plane-wave PAW DFT in VASP 6.6.1, in r²SCAN, RPBE and PBEsol, all on that one structure, with a cutoff of 450 eV, real-space projectors, Gaussian smearing of 0.15 eV, a Γ-centred 3×3 mesh, and the Coulomb kernel cut off across the vacuum. The PAW files are Ru, Al_GW, C, N_GW and H. Each energy is the difference of two self-consistent total energies, with and without the hole (ΔSCF). The hole is spherical and has no spin, and the rest of the core is frozen. The runs have no spin. The electron goes to the Fermi level. Our own classical correction, for a charge and its mirror image with the calculated dipole, takes out the repulsion of the hole's periodic images. Charges are Bader's, from critic2, and count the hole's own. They're only a rough guide to a shift, since a hole makes its atom's basin swell, and the border between two atoms of one element moves easily. So a species' gain of Bader electrons overstates what the hole draws from the slab, most of all where its atom is bonded to the surface. A bond here is a distance within about 0.4 Å of the sum of two covalent radii.", "scale": "The calculation gives only differences, so each functional is made to match one measured line of each element, which no shift depends on: N 1s at 405.52 eV in NH3 gas (as given by Jana and Herbert, 2023); C 1s at 290.84 eV in CH4 gas (as given by Wang and Chong, 2025); Ru 3d5/2 at 280 eV from the Fermi level in ruthenium (as given by the X-Ray Data Booklet); Al 2p3/2 at 72.7 eV from the Fermi level in aluminium (as given by Preobrajenski et al., 2021).", "known_errors": "Our lab check was on faces of metals, clean and with atoms or small molecules. r²SCAN missed 19 measured shifts of the substrate's own top atoms by 0.07 eV on average, or 20% of their mean size (RPBE by 0.06 eV and PBEsol by 0.06 eV), and by 0.1 at most, and had the right sign in 15 of the 15 of 0.2 eV or more. It missed 34 binding energies by 0.20 eV on average, or 0.05% (RPBE by 0.26 eV and PBEsol by 0.27 eV), and by 0.7 at most. In a change of those from one species or surface to another it missed by 0.29 eV, or 23% of the changes' mean size. That met our own marks. It had no case like this one, with such a species on this sort of substrate, so these values' errors may be larger. The scale of Ru and Al is set in a metallic crystal, and carries over to other materials less well. On such scales r²SCAN's binding energies of gases were off from measurements by -0.1 to +0.1 eV for Sn, -1.2 to -0.3 eV for Ti, -1.1 to -0.3 eV for Cr, +0.3 to +0.4 eV for Fe and +0.2 to +0.9 eV for Co (at most 0.3%), and no other element was tested. A distance between such a line and another element's has that error too, and shifts between like compounds should be surer. On the molecules by which we chose the PAW files, r²SCAN's shifts differed on average from those of all-electron PySCF, whose whole core relaxes, by 0.04 eV for N (1%; 8 molecules; 0.02 eV in the final-state part alone), 0.05 eV for C (1%; 10 molecules; 0.03 eV in the final-state part alone), 0.34 eV for Ru (5%; 3 molecules; 0.07 eV in the final-state part alone) and 0.15 eV for Al (6%; 6 molecules; 0.09 eV in the final-state part alone). In tests on Al, Cu or Ru, a line moved by 0.02 eV on average and 0.07 at most with the holes twice as far apart, at the same coverage (6 holes, in PBEsol); by 0.01 eV on average and 0.02 at most with a finer k-mesh (6 holes, in PBEsol); by 0.04 eV on average and 0.14 at most with a cutoff of 600 eV and exact projectors (6 holes, in r²SCAN). At the top of a tall species the holes' distance moved one by 0.11 eV. No thicker slab of a metal was tested. No shift of a surface species from a free molecule was checked against measurements, and such a one also has the error of the face's vacuum level. The lines are for this coverage, and include the field of the species in the other cells. In three PBEsol tests outside metals, a quarter of the coverage moved a line by 0.14 to 0.37 eV, or 14 to 27% of the species' change to the vacuum level. A line also depends on its structure: bonds 0.02 Å shorter moved one molecule's Hf 4f by 0.22 eV.", "substrate": {"about": "Its own lines are of a hole in a supercell of 128 atoms of the bulk crystal, at the slab's calculated lattice. The scales' crystals have lattices of their own, so even a pure metal's line can differ a little from the one that sets its scale.", "binding_energy_eV": {"Ru 3d5/2": {"r²SCAN": 278.67, "RPBE": 278.71, "PBEsol": 278.68}, "Al 2p3/2": {"r²SCAN": 71.62, "RPBE": 71.71, "PBEsol": 71.67}}, "clean_face's_work_function_eV": {"r²SCAN": 4.75, "RPBE": 4.58, "PBEsol": 4.8}, "work_function_with_the_species_in_r²SCAN_eV": 4.06}, "lines": [{"line": "N 1s", "atom": "N1", "which_is": "N in pyridine, bonded to 2 C, and to Al and Ru of the surface", "atoms_like_it_with_itself": 1, "bond_lengths_ang": {"C": [1.4, 1.44], "surface Al": [2.1], "surface Ru": [2.19]}, "height_over_the_clean_face's_outermost_heavy_atom_ang": 1.6, "binding_energy_eV": {"r²SCAN": 398.35, "RPBE": 398.39, "PBEsol": 398.57}, "shifts": [{"from": "free pyridine's N bonded to 2 C", "eV": {"r²SCAN": -1.49, "RPBE": -1.52, "PBEsol": -1.31}, "initial-state_part_in_r²SCAN_eV": 2.1, "final-state_part_in_r²SCAN_eV": -3.59}], "in_r²SCAN": {"bader_charge_without_and_with_the_hole_e": [-1.29, -1.25], "species'_gain_of_bader_electrons_with_the_hole": 0.87, "correction_for_the_hole's_images_already_included_eV": 0.0}}, {"line": "C 1s", "atom": "C2", "which_is": "C in pyridine, bonded to H, N and C, and to Al and Ru of the surface", "atoms_like_it_with_itself": 1, "bond_lengths_ang": {"H": [1.13], "N": [1.4], "C": [1.47], "surface Al": [2.17], "surface Ru": [2.31]}, "height_over_the_clean_face's_outermost_heavy_atom_ang": 1.7, "binding_energy_eV": {"r²SCAN": 284.98, "RPBE": 284.99, "PBEsol": 285.11}, "shifts": [{"from": "free pyridine's C bonded to H, N and C", "eV": {"r²SCAN": -1.61, "RPBE": -1.64, "PBEsol": -1.48}, "initial-state_part_in_r²SCAN_eV": 1.85, "final-state_part_in_r²SCAN_eV": -3.46}], "in_r²SCAN": {"bader_charge_without_and_with_the_hole_e": [0.14, -0.85], "species'_gain_of_bader_electrons_with_the_hole": 0.9, "correction_for_the_hole's_images_already_included_eV": 0.0}}, {"line": "C 1s", "atom": "C3", "which_is": "C in pyridine, bonded to H, C and N, and to Ru of the surface", "atoms_like_it_with_itself": 1, "bond_lengths_ang": {"H": [1.09], "C": [1.43], "N": [1.44], "surface Ru": [2.28]}, "height_over_the_clean_face's_outermost_heavy_atom_ang": 1.9, "binding_energy_eV": {"r²SCAN": 284.92, "RPBE": 284.94, "PBEsol": 285.05}, "shifts": [{"from": "free pyridine's C bonded to H, N and C", "eV": {"r²SCAN": -1.67, "RPBE": -1.7, "PBEsol": -1.55}, "initial-state_part_in_r²SCAN_eV": 1.38, "final-state_part_in_r²SCAN_eV": -3.05}], "in_r²SCAN": {"bader_charge_without_and_with_the_hole_e": [0.1, -0.87], "species'_gain_of_bader_electrons_with_the_hole": 0.85, "correction_for_the_hole's_images_already_included_eV": 0.0}}, {"line": "C 1s", "atom": "C4", "which_is": "C in pyridine, bonded to H and 2 C, and to Ru of the surface", "atoms_like_it_with_itself": 3, "bond_lengths_ang": {"H": [1.09], "C": [1.43, 1.46], "surface Ru": [2.18]}, "height_over_the_clean_face's_outermost_heavy_atom_ang": 2.2, "binding_energy_eV": {"r²SCAN": 284.15, "RPBE": 284.19, "PBEsol": 284.29}, "shifts": [{"from": "free pyridine's C bonded to H and 2 C (the one at 291.01 eV in r²SCAN, 1.39 and 1.39 Å from its heavy neighbours)", "eV": {"RPBE": -2.13, "PBEsol": -2.0}, "initial-state_part_in_r²SCAN_eV": 0.86, "final-state_part_in_r²SCAN_eV": -2.97}], "in_r²SCAN": {"bader_charge_without_and_with_the_hole_e": [-0.06, -1.19], "species'_gain_of_bader_electrons_with_the_hole": 0.88, "range_of_the_like_atoms'_initial-state_shifts_from_this_one_eV": [-0.05, 0.28], "correction_for_the_hole's_images_already_included_eV": -0.01}}, {"line": "Ru 3d5/2", "atom": "Ru5", "which_is": "surface Ru bonded to 6 Al and 4 Ru, and to 2 C of the species", "atoms_like_it_with_itself": 2, "bond_lengths_ang": {"Al": [2.57, 2.59, 2.61, 2.62, 2.67, 2.73], "Ru": [2.97, 3.0, 3.1, 3.11], "species C": [2.18, 2.34]}, "height_over_the_clean_face's_outermost_heavy_atom_ang": 0.2, "binding_energy_eV": {"r²SCAN": 278.93, "RPBE": 278.95, "PBEsol": 278.93}, "shifts": [{"from": "the substrate's own line", "eV": {"r²SCAN": 0.26, "RPBE": 0.24, "PBEsol": 0.25}, "initial-state_part_in_r²SCAN_eV": 0.29, "final-state_part_in_r²SCAN_eV": -0.03}], "in_r²SCAN": {"bader_charge_without_and_with_the_hole_e": [-1.32, -1.25], "correction_for_the_hole's_images_already_included_eV": 0.0}}, {"line": "Al 2p3/2", "atom": "Al6", "which_is": "surface Al bonded to 6 Ru and 3 Al, and to N and C of the species", "atoms_like_it_with_itself": 1, "bond_lengths_ang": {"Ru": [2.39, 2.4, 2.57, 2.59, 2.59, 2.59], "Al": [2.75, 2.78, 3.0], "species N": [2.1], "species C": [2.17]}, "height_over_the_clean_face's_outermost_heavy_atom_ang": -0.3, "binding_energy_eV": {"r²SCAN": 72.17, "RPBE": 72.21, "PBEsol": 72.16}, "shifts": [{"from": "the substrate's own line", "eV": {"r²SCAN": 0.55, "RPBE": 0.51, "PBEsol": 0.49}, "initial-state_part_in_r²SCAN_eV": 0.61, "final-state_part_in_r²SCAN_eV": -0.06}], "in_r²SCAN": {"bader_charge_without_and_with_the_hole_e": [2.08, 0.92], "correction_for_the_hole's_images_already_included_eV": 0.0}}, {"line": "Ru 3d5/2", "atom": "Ru7", "which_is": "surface Ru bonded to H, 6 Al and 4 Ru, and to C of the species", "atoms_like_it_with_itself": 1, "bond_lengths_ang": {"H": [2.01], "Al": [2.58, 2.59, 2.6, 2.61, 2.61, 2.63], "Ru": [2.96, 2.98, 3.02, 3.03], "species C": [2.31]}, "height_over_the_clean_face's_outermost_heavy_atom_ang": 0.1, "binding_energy_eV": {"r²SCAN": 278.78, "RPBE": 278.81, "PBEsol": 278.8}, "shifts": [{"from": "the substrate's own line", "eV": {"r²SCAN": 0.11, "RPBE": 0.1, "PBEsol": 0.11}, "initial-state_part_in_r²SCAN_eV": 0.16, "final-state_part_in_r²SCAN_eV": -0.05}], "in_r²SCAN": {"bader_charge_without_and_with_the_hole_e": [-1.51, -1.4], "correction_for_the_hole's_images_already_included_eV": 0.0}}, {"line": "Ru 3d5/2", "atom": "Ru8", "which_is": "surface Ru bonded to 6 Al and 4 Ru, and to N of the species", "atoms_like_it_with_itself": 1, "bond_lengths_ang": {"Al": [2.57, 2.59, 2.61, 2.62, 2.63, 2.66], "Ru": [2.96, 2.98, 3.04, 3.08], "species N": [2.19]}, "height_over_the_clean_face's_outermost_heavy_atom_ang": 0.1, "binding_energy_eV": {"r²SCAN": 278.89, "RPBE": 278.91, "PBEsol": 278.9}, "shifts": [{"from": "the substrate's own line", "eV": {"r²SCAN": 0.22, "RPBE": 0.2, "PBEsol": 0.22}, "initial-state_part_in_r²SCAN_eV": 0.33, "final-state_part_in_r²SCAN_eV": -0.11}], "in_r²SCAN": {"bader_charge_without_and_with_the_hole_e": [-1.32, -1.22], "correction_for_the_hole's_images_already_included_eV": 0.0}}], "agreement_of_the_functionals": {"shifts_whose_sign_they_agree_on": 8, "shifts_whose_sign_they_disagree_on": 0, "their_mean_span": "0.09 eV, or 9% of the shifts' mean size"}, "clean_face's_top_atoms'_binding_energies_in_r²SCAN_eV": ["Ru bonded to 6 Al and 4 Ru, 0.0 Å deep: 278.53", "Al bonded to 6 Ru and 4 Al, 0.0 Å deep: 71.71", "Al bonded to 8 Ru and 6 Al, 2.1 Å deep: 71.68", "Ru bonded to 8 Al and 6 Ru, 2.1 Å deep: 278.81"], "structure": {"about": "In Å, with z along the outward normal. The atoms with lines are numbered, and the rest of the species and the slab's nearest atoms follow.", "cell_ang": [[11.907, 0.0, 0.0], [-5.954, 8.42, 0.0], [0.0, 0.0, 20.0]], "atoms": ["N1 0.00 0.00 0.00", "C2 -1.39 0.01 0.09", "C3 0.72 1.22 0.29", "C4 -1.41 2.47 0.62", "Ru5 -2.18 2.73 -1.41", "Al6 -0.70 0.65 -1.87", "Ru7 -2.18 -1.45 -1.52", "Ru8 0.78 -1.41 -1.48", "C 0.04 2.44 0.59", "C -2.12 1.24 0.40", "H -1.89 3.24 1.22", "H 0.57 3.16 1.21", "H 1.67 1.01 0.77", "H -1.85 -0.98 0.41", "H -3.09 1.11 0.87", "Ru 0.79 2.72 -1.43", "Ru -2.21 0.65 -3.72", "Ru 0.83 0.65 -3.71", "Al 2.33 0.68 -1.65", "Al -3.70 0.66 -1.65", "Al -0.68 -3.54 -1.61", "Al -0.68 -1.47 -3.66", "Al -3.67 -3.58 -1.61", "Al -3.69 4.85 -1.61", "Al -0.69 4.87 -1.62", "Al -3.67 -1.47 -3.68", "Al 2.28 -1.48 -3.68", "Al -0.69 2.76 -3.63", "Al -3.68 2.76 -3.69", "Ru 3.76 -1.45 -1.60", "Ru -5.16 -1.45 -1.60", "Ru -5.18 2.74 -1.61", "Ru -2.17 -3.56 -3.68", "Ru 0.80 -3.56 -3.68", "Ru -2.18 4.84 -3.67"]}, "run_times": ["the ground state of a slab in VASP, in PBEsol and then RPBE and then r²SCAN (75 atoms): 905 s on 16 vCPUs (Intel Xeon).", "a core hole of a slab in VASP, in PBEsol and then RPBE and then r²SCAN, 8 runs (75 atoms): 708 to 1,248 s each on 16 vCPUs (AMD EPYC, Intel Xeon)."]}